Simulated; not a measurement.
{"formula": "HfAu4Zn2", "space_group": "R-3m", "property": "Bader charges", "method": {"name": "r²SCAN, with Bader's analysis of the density", "program": "our DFT code", "known_error": "In our tests on over 100 crystals, our DFT code's and VASP's mean charges of an element differed by 0.01 e in the median, and by about 0.3 e at most, in perchlorates, where our DFT code's match a calculation with all the electrons."}, "notes": ["Sites are numbered by element in the order of the structure's list, and are given only where an element's atoms differ by 0.05 e or more.", "A Bader charge is not an oxidation state: in a salt it's usually smaller, and in an alloy it also counts how the atoms share the space.", "Our own script averages the atoms' charges, and gives any maximum of the density on a bond between two like atoms of a non-metal or metalloid to those atoms.", "Electrons between the atoms, as in an electride, count as an atom's unless the density has a maximum there.", "The values leave out spin–orbit coupling."], "values": {"mean_charges_e": {"Hf": 1.87, "Au": -0.69, "Zn": 0.44}, "charges_of_unlike_sites_e": {"Au1": -0.45, "Au2": -0.92}, "mean_basin_volumes_Å3": {"Hf": 13.1, "Au": 21.7, "Zn": 11.9}}, "structure": {"cell": {"a": 4.488, "c": 21.285}, "sites": [["Hf", "3a", 0, 0, 0], ["Au", "6c", 0, 0, 0.1317], ["Au", "6c", 0, 0, 0.3955], ["Zn", "6c", 0, 0, 0.2568]], "relaxed_in": "r²SCAN", "starting_structure": "a calculated one from the Alexandria database"}, "ground_state": {"method": "r²SCAN", "program": "our DFT code", "energy_above_hull_meV_per_atom": 103, "magnetic_order": "none"}, "run_times": {"this_property": ["Our DFT code, r²SCAN single point with Bader charges (7 atoms, 864 k-points): 31 s on 4 vCPUs (Intel Xeon)."]}}